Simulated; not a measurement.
{"formula": "La2Rh4Bi3", "space_group": "Cmce", "property": "relaxed structure and formation energy", "method": {"name": "r²SCAN", "program": "dft", "known_error": "On compounds other than oxides and halides in our tests, it missed measured formation enthalpies by 0.06 eV per atom and volumes by 1.6% on average. Its competing phases and elements may have used any of our builds. Put on one zero, their energies agreed within 0.13 meV per atom in nine of ten, but about one magnetic run in fifty ended in another state."}, "notes": ["A learned potential took the relaxation's first steps, and DFT finished it. No distortion of lower symmetry was looked for, except any that an order of spins or orbitals brings, so the crystal may be unstable against one.", "The values with spin–orbit coupling rest on a further run, with no atom moved. All the others leave it out. In our tests on four compounds of Pb, formation energies lay 0.12 eV per atom below measured enthalpies on average without the coupling, and 0.03 below with it.", "The hull is built from a list of measured and predicted phases of these elements, in the same method. Most of those were relaxed by a learned potential and then loosely by DFT, which in a few left the potential's cell as it was.", "In our tests the cohesive energies of 22 transition metals missed by 0.4 eV per atom on average, and a compound carries its elements' errors in proportion.", "Without spin–orbit coupling, which lowers free atoms of Tl, Pb, Bi and Po, the cohesive energy is too high.", "The states at the Fermi level are averaged over about 0.1 eV.", "A label such as Rh1 counts that element's sites, in the structure's order.", "The formation energy is relative to double hcp La, fcc Rh and rhombohedral Bi.", "Our list of phases has no other structure of this formula, so none was compared."], "structure": {"cell": {"a": 6.388, "b": 16.88, "c": 7.358}, "sites": [["La", "8f", 0, 0.1016, 0.4257], ["Rh", "8e", 0.25, 0.4243, 0.25], ["Rh", "8f", 0, 0.1657, 0.018], ["Bi", "4a", 0, 0, 0], ["Bi", "8e", 0.25, 0.2599, 0.25]], "relaxed_in": "r²SCAN", "before_relaxation": {"source": "a calculated one from the Alexandria database", "space_group": "Cmce", "cell": {"a": 6.385, "b": 17.068, "c": 7.411}, "sites": [["La", "8f", 0, 0.1011, 0.4207], ["Rh", "8e", 0.25, 0.4251, 0.25], ["Rh", "8f", 0, 0.1644, 0.0209], ["Bi", "4a", 0, 0, 0], ["Bi", "8e", 0.25, 0.2609, 0.25]]}}, "values": {"formation_energy_eV_per_atom": -0.605, "energy_above_hull_meV_per_atom": 43, "cohesive_energy_eV_per_atom": 4.66, "band_gap_eV": 0.0, "states_at_fermi_level_per_eV_per_atom": 0.62, "unenhanced_sommerfeld_coefficient_mJ_per_K2_per_mol_of_atoms": 1.47, "density_g_per_cm3": 11.02, "volume_Å3_per_atom": 22.04, "magnetic_order": "none", "formation_energy_with_spin_orbit_eV_per_atom": -0.56, "band_gap_with_spin_orbit_eV": 0.0, "states_at_fermi_level_with_spin_orbit_per_eV_per_atom": 0.63, "dimensions_of_bonding": 3, "is_polar": false, "nearest_neighbours_Å": {"Rh–Bi": 2.75, "La–Rh": 2.9}, "neighbours": {"La": "7 Rh at 2.90 to 3.63 Å, 7 Bi at 3.37 to 3.70 Å and 1 La at 3.60 Å", "Rh1": "3 Bi (2 at 2.75 and 1 at 2.78 Å), 4 La (2 at 2.90 and 2 at 3.63 Å) and 4 Rh (2 at 2.96 and 2 at 3.19 Å)", "Rh2": "5 Bi (1 at 2.80 and 4 at 2.83 Å), 2 Rh at 2.96 Å and 3 La (1 at 3.19 and 2 at 3.40 Å)", "Bi1": "6 Rh (4 at 2.75 and 2 at 2.80 Å) and 6 La (2 at 3.57 and 4 at 3.67 Å) [icosahedron]", "Bi2": "5 Rh (1 at 2.78 and 4 at 2.83 Å), 2 Bi at 3.19 Å and 2 La at 3.37 Å [2 more La at 3.70 Å]"}, "lowest_mixture_of_other_formulas": [{"formula": "La2Rh3Bi2", "space_group": "I2_13", "share_of_atoms": 0.778, "formation_energy_eV_per_atom": -0.778, "structure_is_from": "Alexandria"}, {"formula": "RhBi", "space_group": "P6_3/mmc", "share_of_atoms": 0.222, "formation_energy_eV_per_atom": -0.192, "structure_is_from": "the Materials Project"}], "energy_above_that_mixture_meV_per_atom": 43}, "notes_on_the_results": {"notes": ["The relaxed crystal is itself among the listed phases, one from Alexandria.", "No lower state came from starting with parallel or opposed spins."]}, "run_times": {"relaxation_and_ground_state": ["The learned potential PET-MAD, first guess at the structure, which DFT may not use (18 atoms): 11 s on 4 vCPUs (Intel Xeon).", "r²SCAN single point, 12 runs (18 atoms): from 16 s (24 k-points, spin-polarised) to 1.8 min (96 k-points, spin-polarised, light settings) on 4 vCPUs, summing to 10 min.", "r²SCAN relaxation (18 atoms, 120 k-points, 5 steps): 31 s on 4 vCPUs (AMD EPYC 9R45).", "r²SCAN single point with band energies (18 atoms, 120 k-points, bands at 116 k-points): 1.7 min on 4 vCPUs (Intel Xeon 6975P-C).", "r²SCAN single point with density of states (18 atoms, 48 k-points, 384-point k-mesh for the density of states): 54 s on 4 vCPUs (Intel Xeon Platinum 8488C).", "r²SCAN+SOC single point with density of states (18 atoms, 48 k-points, 384-point k-mesh for the density of states): 70 s on 16 vCPUs (Intel Xeon 6975P-C).", "Together these used 72 vCPU-minutes."]}}